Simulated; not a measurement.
{"formula": "Ba2TiS4", "space_group": "Pnma", "property": "spin–orbit splittings at the band edges", "method": {"name": "r²SCAN with spin–orbit coupling", "program": "dft", "known_error": "In our tests on 11 semiconductors with no atom heavier than tellurium, r²SCAN's split-off energies were typically 5% under the measured ones (in Carrier and Wei, arXiv:cond-mat/0403409), while its gaps are usually too narrow, and its spin splittings have had only one test against measurement (Sakano et al., arXiv:1205.3005)."}, "notes": ["The bands, and so the gap, were made self-consistent with spin–orbit coupling, with no atom moved.", "The crystal has an inversion, which with time reversal keeps every level twofold, so no band's spins are split.", "The remaining notes are on the crystal's structure and ground state.", "The gap in r²SCAN+rVV10 is typically 20 to 30% too narrow, by our tests."], "caution": "The crystal's structure or ground state is in some doubt; see the notes after the results.", "structure": {"cell": {"a": 9.083, "b": 6.815, "c": 12.329}, "sites": [["Ba", "4c", 0.0246, 0.25, 0.1734], ["Ba", "4c", 0.367, 0.25, 0.9168], ["Ti", "4c", 0.2721, 0.25, 0.5737], ["S", "4c", 0.0187, 0.25, 0.9067], ["S", "4c", 0.1927, 0.25, 0.4009], ["S", "8d", 0.1672, 0.5096, 0.6503]], "relaxed_in": "r²SCAN+rVV10", "starting_structure": "a measured one from the Crystallography Open Database"}, "values": {"r²SCAN_gap_without_the_coupling_eV": 2.42, "r²SCAN_gap_with_the_coupling_eV": 2.42, "valence_top_at": "Γ", "conduction_bottom_at": "Γ", "valence_spin_splitting_meV": 0, "valence_spin_splitting_coefficient_α_eV_Å": 0, "conduction_spin_splitting_meV": 0, "conduction_spin_splitting_coefficient_α_eV_Å": 0}, "ground_state": {"method": "r²SCAN+rVV10", "program": "dft", "energy_above_hull_meV_per_atom": 0, "magnetic_order": "none"}, "notes_on_the_results": {"notes": ["Without the coupling, neither edge is a threefold level that lies clear of the other bands, so no split-off energy is given.", "The remaining notes are on the crystal's structure and ground state.", "Learned potentials relaxed some other structures of this formula and put them higher, and DFT didn't calculate them, so one may still be lower."]}, "run_times": {"this_property": ["r²SCAN single point (28 atoms, 18 k-points): 20 s on 4 vCPUs (AMD EPYC).", "r²SCAN single point (28 atoms, 48 k-points): 13 s on 16 vCPUs (AMD EPYC).", "r²SCAN single point with band energies, 2 runs (28 atoms, 18 k-points): 13 s (bands at 19 k-points) and 23 s (bands at 44 k-points) on 16 vCPUs (AMD EPYC).", "r²SCAN+SOC single point with band energies (28 atoms, 18 k-points, with a search for the band edges over many further k-points): 46 s on 16 vCPUs (AMD EPYC).", "Together these used 27 vCPU-minutes."]}}